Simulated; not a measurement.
{"title": "Selective deposition: MoO₂Br₂ [dibromodioxomolybdenum] on a layer of the inhibitor AcOH [acetic acid] on amorphous SiO₂ with 4.1 OH per nm²", "layer": {"each_molecule_binds_by": "AcOH + OH* → C₂H₃O₂* + H₂O", "molecules_in_the_full_cell": 5, "molecules_per_nm2": 3.4, "note": "The layer is taken as given here, whether or not it would form and last at a process's temperature."}, "notation": "A star marks what is bound to the surface, and an inhibitor's group is written as its formula in square brackets.", "series": [{"series": "Selective deposition: MoO₂Br₂ [dibromodioxomolybdenum] on a layer of AcOH [acetic acid] on each surface", "what_changes": "the surface"}, {"series": "Selective deposition: each precursor on a layer of AcOH [acetic acid] on amorphous SiO₂ with 4.1 OH per nm²", "what_changes": "the precursor"}, {"series": "Selective deposition: MoO₂Br₂ [dibromodioxomolybdenum] on a layer of each inhibitor on amorphous SiO₂ with 4.1 OH per nm²", "what_changes": "the inhibitor"}], "method": {"slab": "The slab was cut from a glass that the learned potential PET-MAD-S 1.6 quenched from the melt, and that r²SCAN+rVV10 relaxed to zero stress. Its lower part is held, and the cut bonds there are capped with H or OH. That potential chose which silanols to condense, and annealed the top, and r²SCAN+rVV10 then chose among several forms. Learned potentials proposed the layer's packing. For this record DFT relaxed all but the 34 held atoms of the slab's 126 (Si₂₉C₁₀H₂₂O₆₅), in a periodic cell of 12.05 by 12.04 Å at 91° (1.45 nm²) that is 27.5 Å high. Those atoms and that height are the full layer's.", "dft": "Plane-wave PAW DFT, with a cutoff of 540 eV (around which the plane waves fade out), the Γ point alone, Gaussian smearing of 0.01 eV and a dipole correction. Each gas is one molecule in a box, at the same cutoff. Structures were converged on r²SCAN+rVV10's own forces, to 0.05 eV/Å, or at worst 0.1, unless a doubt says otherwise, by our optimiser, in which a learned potential only chooses the next point. Each energy is then a single point with a search for lower electronic states, magnetic ones included. The values in HSE06-D3(BJ), optB88-vdW, rev-vdW-DF2 and ωB97M-V are such single points on r²SCAN+rVV10's structures, and not those methods' own minima or saddles.", "search": "The structures were proposed by the potential PET-MAD (PET-MAD-S 1.6, learned from r²SCAN without spin), with D3(BJ) added. For binding, the whole precursor was dropped on the layer from up to 32 starts, and the lowest were briefly annealed with the layer. A reaction's own start counts as bound too, unless the potential's way in to it has a hump that would hinder it. A lower start behind such a hump is noted, or listed as a reaction if it binds by over 1.8 eV. Each search's energies count from the lowest, in DFT, of a few forms of the layer alone, among them any lower one that it had itself made. These reactions were searched, unless a note says otherwise: the sort that is fastest on the clean face and up to two others, at the roomiest places that the layer leaves, and the likeliest of a few sorts of attack on the inhibitor. For each, the precursor was lowered into the layer from up to 32 starts, held with its bonds half made, and annealed. The lowest structures were climbed to saddles, or scanned along those bonds. Where the top was low, the precursor was also drawn back out by stages, to look for a higher point on its way in. DFT then converged the best path's top and its products, but didn't follow the path between them. A saddle has a negative curvature in DFT along the reacting bonds, and may have soft unstable motions besides. Where none was reached, the top is a structure that springs held, without the springs' energy, which can lie above or below the true saddle. Where the way in has a top too, the values are for the one whose free energy at 500 K is estimated to be higher, and each rate takes whichever is higher by its own method and temperature. A second learned potential also annealed some of the best structures, and its structure is used where DFT found that clearly lower. A lower pose or path, or another reaction altogether, may exist.", "warnings": "The optimiser's points go through the program's interface for dynamics, which can warn of a trajectory's energy whenever the search jumps to an unrelated structure. A real change of electronic state at a given structure shows against its single point, and is then listed as a doubt.", "states": "All of these are r²SCAN+rVV10's, unless a key names another method. An atom's number is its place in the cell, and a bonded neighbour is any atom within about 1.3 times the sum of the covalent radii, which at a saddle can be a mere contact. Energies count from the surface before the step, with any arriving gas far away. A slab's gap and edges are those of the whole thin slab at its k-points, surface states and underside included, so they aren't the material's own. The dipole is the whole cell's, and is positive where its positive end is on top. The room above a site is the mean distance to the inhibitors' nearest heavy atom from points 1.5, 3 and 4.5 Å above it, each counted up to 6 Å. Positions are those of the precursor and the atoms that hold it, with the vacuum along +z.", "rates": "Rates are by transition-state theory, from each named method's energies on r²SCAN+rVV10's structures, with a value for each temperature. The spread is the range of the methods' logarithms. rev-vdW-DF2 and optB88-vdW are close kin, so their agreement shows little. Gases are ideal, with their translation, rigid rotation, symmetry number and spin. Calculated vibrations are r²SCAN+rVV10's harmonic ones, of the whole molecule and of the surface's light atoms that it engages. A small imaginary one counts as real, and any under 50 cm⁻¹ is raised to that. Vibrations from the clean face are r²SCAN+rVV10's harmonic ones for the same sort of state without the inhibitor, so they leave out any entropy that crowding takes. Estimated vibrations come from a rule of ours, which turns a gas's rigid motions into soft vibrations and is fitted to calculated ones, so their prefactors are only typical ones. On 919 calculated states, most of them outside that fit, it misses the free energy's thermal part by 12% on average (about 13-fold in a rate at 280 °C), and by far more with bulky ligands, so it's shifted to match a like calculated state where there is one. Every site is taken to cover 0.2 nm², to match the calculated one, to ignore its neighbours and to trap each molecule that strikes it while it's empty. Desorption follows from that by detailed balance. “At once” marks a constant over kT/h, about 10¹³ s⁻¹, where this theory fails and no spread is given. A reaction's rate is how fast an unreacted site is converted for good, if that were its only reaction. A product can fall back until its by-product leaves, or until a further step uses it up, which is assumed to take a second. Only the time that a site spends unreacted is counted, so a rate can exceed that step's. The rate includes the wait for a molecule, so it can't exceed the collisions, and methods that all reach that limit may still differ on the barrier. Tunnelling, other conformers and a weakly bound molecule's free gliding are left out, so the spread isn't the whole error. These are single steps on an ideal face, and not rates of growth."}, "known_errors": ["This method's transition states missed our check against measurements: r²SCAN+rVV10 put 18 of 19, mostly of small molecules on silicon and metals, lower against the gas than experiments do, and was off by 0.38 eV on average (76% of their mean size, or 3.7 decades in a rate at 250 °C), and rev-vdW-DF2 by 0.30 eV (59%). A second check judged r²SCAN+rVV10's mean errors by pass marks that we fixed beforehand. Its measurements are mostly of small molecules, and its desorptions mostly of weakly bound ones, near 200 K. The 55 free-energy barriers to desorption from metals were 22% off, mostly too high, which passes, but is no better than guessing one value for all (rev-vdW-DF2 was 30% off, mostly too low, and misses). Without Au and Ag r²SCAN+rVV10's error is 32%, which would miss. The 31 on bare oxides and graphite were 18% off, which passes (rev-vdW-DF2 was 29% off, and misses). The 20 prefactors of desorption were 1.5 decades off, mostly too high, which only just passes, but is no better than guessing one value for all. The 16 free-energy barriers to a first reaction on metals were 26% off, mostly too low, which misses (rev-vdW-DF2 was 26% off, mostly too low, and misses). The 14 free-energy barriers to a layer's decomposition on metals were 51% off, mostly too high, which misses, and is no better than guessing one value for all (rev-vdW-DF2 was 50% off, and misses). The worst was four times too high, in a perfect layer that left its fragments no free site, and 3 more layers gave no value. The 10 chances that a precursor reacts at a collision were 4.2 decades off, too high in 8, which misses, and is no better than guessing one value for all (rev-vdW-DF2 was 4.0 decades off, too high in 8, and misses). About half of those references are our estimates from the dose that saturates a face, whereas the calculation is for its best site. The 12 chances that H₂ or CH₄ reacts at a collision with a metal were 1.6 decades off, too high in 12, which passes (rev-vdW-DF2 was 1.0 decades off, too high in 10, and passes). The 43 full layers' densities were 27% off, which misses. On metals the outcome was right for 42 of 43 molecules that react on heating, and 18 of 27 that leave whole, which misses. Another 5 of its slowest cases hadn't ended. No rate was checked for a precursor of Mo, Ru or Hf, on a native oxide, or for any precursor on a layer.", "The layer is one packing in a small periodic cell, on an ideal slab, and a missing molecule repeats in every cell. A real layer has a range of gaps, and boundaries and dirt, and can spread aside to make room. A co-reactant can also change it, as by hydrolysing a silane's remaining ligands. So these numbers don't say whether a real film grows. No barrier in a layer has been checked against a measurement.", "Forty cases on layers were searched again, from another seed and with twice the effort. In r²SCAN+rVV10, 76 bound states moved by 0.06 eV on average (5% of the binding), and three were lower by 0.2 to 0.9 eV. 126 reactions' tops moved by 0.15 eV (13% of their mean distance from the gas's level): 12 were lower by 0.2 to 1.3 eV, and 14 higher by 0.2 to 1.0. So the fastest rate at 250 °C moved over a hundredfold on 17 of 75 faces. Both searches share their potentials and their rules for sites, and can miss the same path.", "Outside the rates, energies are electronic ones, extrapolated to no smearing, with no zero-point, thermal or entropy terms and no spin–orbit coupling. They hold for this slab and coverage, and the slab's size wasn't varied for this case.", "These are calculated steps on ideal slabs, and no forecast of whether or where a film grows, even where the methods agree. A rule that we built on such steps called 22 of 50 published cases of selective deposition rightly (44%), where always saying “no selectivity” gets 25.", "The SiO₂ slab isn't in its lowest form. The values here count from the slab as it was prepared, unless they say otherwise."], "doubts": ["This is one patch of 1.5 nm² of one glass, whose sites differ from each other and from other patches'. It has strained small rings, and hollows about 5 Å deep."], "on_the_full_layer": {"the_layer_alone": {"room_above_the_roomiest_site_Å": 3.6, "gap_eV": {"r²SCAN+rVV10": 5.3, "HSE06-D3(BJ)": 6.63}, "band_edges_from_the_vacuum_eV": {"r²SCAN+rVV10": {"highest_filled": -6.75, "lowest_empty": -1.45}, "HSE06-D3(BJ)": {"highest_filled": -7.69, "lowest_empty": -1.06}}, "dipole_e_Å": -0.03}, "binding": {"value": {"quantity": "adsorption energy of the whole precursor, which is negative where it binds", "eV": {"r²SCAN+rVV10": -0.89, "HSE06-D3(BJ)": -0.93, "optB88-vdW": -0.91, "rev-vdW-DF2": -0.66, "ωB97M-V": -0.96}, "agreement": "The slab's 5 methods with dispersion agree on the sign, and span 0.30 eV, or 34% of r²SCAN+rVV10's value."}, "held_by": "bonding of its Mo to an inhibitor's O", "shortest_distances_Å": {"its Mo to an inhibitor's O": 2.32}, "height_of_its_Mo_above_the_undisturbed_layer's_highest_heavy_atom_Å": -0.3, "bader_charge_of_the_bound_molecule_e": -0.02}, "reactions": [{"sort": "exchange of its Br with the face's O–H", "equation": "O–H* + MoO₂Br₂ → O–MoO₂Br* + HBr", "outcome": "DFT converged a saddle, which in the learned potential leads from the whole precursor to the products. On the way in between the inhibitors, the potential found no hump that lay above both its own top of the reaction and a level 1.1 eV under the gas.", "values": [{"quantity": "energy of the saddle, from the layer and the gas apart", "eV": {"r²SCAN+rVV10": 0.63, "HSE06-D3(BJ)": 0.71, "optB88-vdW": 0.62, "rev-vdW-DF2": 0.83, "ωB97M-V": 0.64}, "agreement": "The slab's 5 methods with dispersion agree on the sign, and span 0.21 eV, or 33% of r²SCAN+rVV10's value."}, {"quantity": "barrier, from the bound precursor to the saddle", "eV": {"r²SCAN+rVV10": 1.52, "HSE06-D3(BJ)": 1.64, "optB88-vdW": 1.53, "rev-vdW-DF2": 1.49, "ωB97M-V": 1.6}, "agreement": "The slab's 5 methods with dispersion span 0.15 eV, or 10% of r²SCAN+rVV10's value."}, {"quantity": "that top less the same reaction's on the clean face, each from its own reactants apart, in its own cell and at its own best site, which needn't be the same one", "eV": {"r²SCAN+rVV10": 0.68, "HSE06-D3(BJ)": 0.77, "optB88-vdW": 0.62, "rev-vdW-DF2": 0.68, "ωB97M-V": 0.63}, "agreement": "The slab's 5 methods with dispersion agree on the sign, and span 0.15 eV, or 22% of r²SCAN+rVV10's value."}, {"quantity": "reaction energy with all the products on the surface, from the layer and the gas apart", "eV": {"r²SCAN+rVV10": -0.3, "HSE06-D3(BJ)": -0.32, "optB88-vdW": -0.38, "rev-vdW-DF2": -0.14, "ωB97M-V": -0.35}, "agreement": "The slab's 5 methods with dispersion agree on the sign, and span 0.24 eV, or 80% of r²SCAN+rVV10's value."}, {"quantity": "reaction energy with its last product in the gas, from the layer and the gas apart", "eV": {"r²SCAN+rVV10": 0.05, "HSE06-D3(BJ)": 0.07, "optB88-vdW": 0.01, "rev-vdW-DF2": 0.19, "ωB97M-V": -0.06}, "agreement": "The slab's 5 methods with dispersion disagree on the sign, and span 0.25 eV, about a value near zero."}], "states": [{"state": "the reaction's top", "energy_eV": 0.63, "lengths_Å": {"H91–Br131": 1.57, "Mo127–O90": 2.1, "O90–H91": 1.43, "Mo127–Br131": 2.96}, "height_of_its_Mo_above_the_undisturbed_layer's_highest_heavy_atom_Å": -0.5, "bonded_neighbours_Å": {"O90": "Si72 1.63, Mo127 2.10", "H91": "Br131 1.57", "Mo127": "O129 1.68, O128 1.68, O90 2.10, O109 2.29, Br130 2.44, Br131 2.96", "Br131": "H91 1.57, Mo127 2.96"}, "bader_charges_e": {"O90": -1.44, "H91": 0.39, "Mo127": 2.53, "Br131": -0.4}, "gap_eV": {"r²SCAN+rVV10": 3.3, "HSE06-D3(BJ)": 4.23}, "dipole_e_Å": -0.51}, {"state": "the products on the surface", "energy_eV": -0.3, "lengths_Å": {"H91–Br131": 1.45, "Mo127–O90": 1.95, "O90–H91": 4.22, "Mo127–Br131": 4.82}, "height_of_its_Mo_above_the_undisturbed_layer's_highest_heavy_atom_Å": -1.1, "bonded_neighbours_Å": {"O90": "Si72 1.60, Mo127 1.95", "H91": "Br131 1.45", "Mo127": "O128 1.68, O129 1.70, O90 1.95, O109 2.31, O108 2.52, Br130 2.47", "Br131": "H91 1.45"}, "bader_charges_e": {"O90": -1.43, "H91": 0.25, "Mo127": 2.6, "Br131": -0.26}, "gap_eV": {"r²SCAN+rVV10": 3.27, "HSE06-D3(BJ)": 4.19}, "dipole_e_Å": -0.62}, {"state": "the surface without what leaves", "energy_eV": 0.05, "lengths_Å": {"Mo127–O90": 1.96}, "height_of_its_Mo_above_the_undisturbed_layer's_highest_heavy_atom_Å": -1.1, "bonded_neighbours_Å": {"O90": "Si72 1.60, Mo127 1.96", "Mo127": "O129 1.68, O128 1.68, O90 1.96, O109 2.31, O108 2.54, Br130 2.48"}, "bader_charges_e": {"O90": -1.44, "Mo127": 2.58}, "gap_eV": {"r²SCAN+rVV10": 3.38, "HSE06-D3(BJ)": 4.3}, "dipole_e_Å": -0.51}], "positions_Å": {"the reaction's top": "Si72 8.25 6.37 14.77; O90 8.33 5.23 15.94; H91 9.19 4.16 16.34; O109 6.31 4.29 17.51; Mo127 8.11 5.63 17.99; O128 9.59 6.39 18.17; O129 7.02 6.91 17.97; Br130 7.82 4.69 20.22; Br131 9.72 3.20 17.45"}}, {"sort": "an attack at the O that anchors the inhibitor, with a ligand going to the face's Si", "equation": "[C₂H₃O₂]* + MoO₂Br₂ → Br* + [C₂H₃O₂]MoO₂Br"}], "not_searched": ["The clean face's reaction O–H* + MoO₂Br₂ → O–MoOBr₂(OH)* wasn't searched here."], "rates": {"celsius": [250, 400, 550], "gas_pressure_Pa": 10, "log10_collisions_with_a_site_per_second": [4.1, 4.1, 4.0], "the_whole_molecule": {"vibrations": "estimated", "entropy_of_adsorption_J_per_mol_K_at_400_C_and_1_bar": -193, "desorption": {"log10_prefactor_per_second_at_400_C": 18.0, "arrhenius_activation_energy_eV_at_400_C": {"r²SCAN+rVV10": 0.88, "rev-vdW-DF2": 0.65, "optB88-vdW": 0.9, "HSE06-D3(BJ)": 0.92, "ωB97M-V": 0.95}, "log10_rate_constant_per_second": {"r²SCAN+rVV10": [9.4, 11.4, 12.5], "rev-vdW-DF2": [11.6, 13.1, "at once"], "optB88-vdW": [9.3, 11.2, 12.4], "HSE06-D3(BJ)": [9.0, 11.0, 12.3], "ωB97M-V": [8.8, 10.8, 12.1], "spread": [2.8, 2.3, null]}}, "log10_share_of_sites_taken_if_it_did_not_react": {"r²SCAN+rVV10": [-5.3, -7.3, -8.5], "rev-vdW-DF2": [-7.5, -9.0, -9.9], "optB88-vdW": [-5.1, -7.2, -8.4], "HSE06-D3(BJ)": [-4.9, -7.0, -8.3], "ωB97M-V": [-4.6, -6.8, -8.1], "spread": [2.9, 2.2, 1.8]}}, "reactions": [{"equation": "O–H* + MoO₂Br₂ → O–MoO₂Br* + HBr", "vibrations": "calculated and from the clean face and estimated", "over_its_transition_state_from_the_bound_molecule": {"log10_prefactor_per_second_at_400_C": 13.2, "arrhenius_activation_energy_eV_at_400_C": {"r²SCAN+rVV10": 1.53, "rev-vdW-DF2": 1.49, "optB88-vdW": 1.53, "HSE06-D3(BJ)": 1.64, "ωB97M-V": 1.6}, "log10_rate_constant_per_second": {"r²SCAN+rVV10": [-1.5, 1.8, 3.9], "rev-vdW-DF2": [-1.1, 2.1, 4.1], "optB88-vdW": [-1.5, 1.8, 3.9], "HSE06-D3(BJ)": [-2.6, 0.9, 3.2], "ωB97M-V": [-2.2, 1.2, 3.4], "spread": [1.5, 1.2, 0.9]}}, "log10_reverse_rate_constant_per_second": {"r²SCAN+rVV10": [3.0, 4.9, 6.1], "rev-vdW-DF2": [2.7, 4.7, 6.0], "optB88-vdW": [2.4, 4.4, 5.8], "HSE06-D3(BJ)": [2.1, 4.2, 5.6], "ωB97M-V": [2.4, 4.5, 5.8], "spread": [0.9, 0.7, 0.5]}, "desorption_of_its_by_product": {"log10_prefactor_per_second_at_400_C": 14.7, "arrhenius_activation_energy_eV_at_400_C": {"r²SCAN+rVV10": 0.25, "rev-vdW-DF2": 0.23, "optB88-vdW": 0.29, "HSE06-D3(BJ)": 0.28}, "log10_rate_constant_per_second": {"r²SCAN+rVV10": [12.3, 12.9, 13.2], "rev-vdW-DF2": [12.5, 13.0, "at once"], "optB88-vdW": [11.9, 12.6, 12.9], "HSE06-D3(BJ)": [12.0, 12.6, 13.0], "ωB97M-V": [12.8, "at once", "at once"], "spread": [0.9, null, null]}}, "log10_chance_that_a_colliding_molecule_reacts_before_it_leaves": {"r²SCAN+rVV10": [-10.9, -9.6, -8.7], "rev-vdW-DF2": [-12.8, -11.0, -9.9], "optB88-vdW": [-10.8, -9.5, -8.6], "HSE06-D3(BJ)": [-11.6, -10.1, -9.1], "ωB97M-V": [-11.0, -9.6, -8.7], "spread": [2.0, 1.5, 1.3]}, "log10_rate_per_site_per_second_if_it_were_the_only_reaction": {"r²SCAN+rVV10": [-6.8, -5.5, -4.6], "rev-vdW-DF2": [-8.6, -6.9, -5.8], "optB88-vdW": [-6.7, -5.4, -4.6], "HSE06-D3(BJ)": [-7.5, -6.1, -5.1], "ωB97M-V": [-6.8, -5.5, -4.7], "spread": [1.9, 1.5, 1.2]}}, {"equation": "[C₂H₃O₂]* + MoO₂Br₂ → Br* + [C₂H₃O₂]MoO₂Br, where the inhibitor's group is in square brackets", "vibrations": "estimated", "over_its_transition_state_from_the_bound_molecule": {"log10_prefactor_per_second_at_400_C": 13.2, "log10_rate_constant_per_second": {"r²SCAN+rVV10": [-4.2, -0.3, 2.1], "rev-vdW-DF2": [-3.4, 0.3, 2.7], "optB88-vdW": [-4.3, -0.4, 2.1], "HSE06-D3(BJ)": [-5.2, -1.1, 1.5], "ωB97M-V": [-4.7, -0.7, 1.8], "spread": [1.8, 1.4, 1.2]}}, "log10_rate_per_site_per_second_if_it_were_the_only_reaction": {"r²SCAN+rVV10": [-9.5, -7.6, -6.4], "rev-vdW-DF2": [-10.9, -8.7, -7.3], "optB88-vdW": [-9.4, -7.5, -6.3], "HSE06-D3(BJ)": [-10.1, -8.1, -6.8], "ωB97M-V": [-9.3, -7.5, -6.2], "spread": [1.6, 1.2, 1.1]}}]}}, "on_the_layer_with_one_molecule_missing": {"the_layer_alone": {"room_above_the_roomiest_site_Å": 5.2, "gap_eV": {"r²SCAN+rVV10": 5.16, "HSE06-D3(BJ)": 6.57}, "band_edges_from_the_vacuum_eV": {"r²SCAN+rVV10": {"highest_filled": -7.01, "lowest_empty": -1.85}, "HSE06-D3(BJ)": {"highest_filled": -7.95, "lowest_empty": -1.38}}, "dipole_e_Å": -0.27}, "binding": {"value": {"quantity": "adsorption energy of the whole precursor, which is negative where it binds", "eV": {"r²SCAN+rVV10": -0.84, "HSE06-D3(BJ)": -0.91, "optB88-vdW": -0.85, "rev-vdW-DF2": -0.63, "ωB97M-V": -0.89}, "agreement": "The slab's 5 methods with dispersion agree on the sign, and span 0.28 eV, or 33% of r²SCAN+rVV10's value."}, "held_by": "bonding of its Mo to the face's O", "shortest_distances_Å": {"its Mo to the face's O": 2.45}, "height_of_its_Mo_above_the_undisturbed_layer's_highest_heavy_atom_Å": -1.3, "bader_charge_of_the_bound_molecule_e": -0.01}, "reactions": [{"sort": "exchange of its Br with the face's O–H", "equation": "O–H* + MoO₂Br₂ → O–MoO₂Br* + HBr", "outcome": "DFT converged a saddle, which in the learned potential leads from the whole precursor to the products. On the way in between the inhibitors, the potential found no hump that lay above both its own top of the reaction and a level 1.1 eV under the gas.", "values": [{"quantity": "energy of the saddle, from the layer and the gas apart", "eV": {"r²SCAN+rVV10": 0.06, "HSE06-D3(BJ)": 0.02, "optB88-vdW": -0.03, "rev-vdW-DF2": 0.21, "ωB97M-V": 0.13}, "agreement": "The slab's 5 methods with dispersion lie on both sides of zero, and span 0.24 eV, about a value near zero."}, {"quantity": "barrier, from the bound precursor to the saddle", "eV": {"r²SCAN+rVV10": 0.9, "HSE06-D3(BJ)": 0.94, "optB88-vdW": 0.82, "rev-vdW-DF2": 0.84, "ωB97M-V": 1.02}, "agreement": "The slab's 5 methods with dispersion span 0.20 eV, or 22% of r²SCAN+rVV10's value."}, {"quantity": "that top less the same reaction's on the clean face, each from its own reactants apart, in its own cell and at its own best site, which needn't be the same one", "eV": {"r²SCAN+rVV10": 0.11, "HSE06-D3(BJ)": 0.08, "optB88-vdW": -0.03, "rev-vdW-DF2": 0.06, "ωB97M-V": 0.12}, "agreement": "The slab's 5 methods with dispersion lie on both sides of zero, and span 0.15 eV, or 136% of r²SCAN+rVV10's value."}, {"quantity": "reaction energy with all the products on the surface, from the layer and the gas apart", "eV": {"r²SCAN+rVV10": -0.26, "HSE06-D3(BJ)": -0.37, "optB88-vdW": -0.38, "rev-vdW-DF2": -0.13, "ωB97M-V": -0.3}, "agreement": "The slab's 5 methods with dispersion agree on the sign, and span 0.25 eV, or 96% of r²SCAN+rVV10's value."}, {"quantity": "reaction energy with its last product in the gas, from the layer and the gas apart", "eV": {"r²SCAN+rVV10": 0.13, "HSE06-D3(BJ)": 0.03, "optB88-vdW": 0.02, "rev-vdW-DF2": 0.21, "ωB97M-V": 0.05}, "agreement": "The slab's 5 methods with dispersion agree on the sign, and span 0.19 eV, or 146% of r²SCAN+rVV10's value."}], "states": [{"state": "the reaction's top", "energy_eV": 0.06, "lengths_Å": {"H91–Br125": 1.57, "Mo122–O90": 2.03, "O90–H91": 1.37, "Mo122–Br125": 2.96}, "height_of_its_Mo_above_the_undisturbed_layer's_highest_heavy_atom_Å": -1.9, "bonded_neighbours_Å": {"O90": "Si71 1.62, Mo122 2.03", "H91": "Br125 1.57", "Mo122": "O123 1.68, O124 1.69, O90 2.03, O111 2.36, Br126 2.44, Br125 2.96", "Br125": "H91 1.57, Mo122 2.96"}, "bader_charges_e": {"O90": -1.43, "H91": 0.42, "Mo122": 2.55, "Br125": -0.42}, "gap_eV": {"r²SCAN+rVV10": 3.21, "HSE06-D3(BJ)": 4.17}, "dipole_e_Å": -0.81}, {"state": "the products on the surface", "energy_eV": -0.26, "lengths_Å": {"H91–Br125": 1.46, "Mo122–O90": 1.89, "O90–H91": 3.3, "Mo122–Br125": 3.72}, "height_of_its_Mo_above_the_undisturbed_layer's_highest_heavy_atom_Å": -1.8, "bonded_neighbours_Å": {"O90": "Si71 1.60, Mo122 1.89", "H91": "Br125 1.46", "Mo122": "O123 1.68, O124 1.69, O90 1.89, O111 2.44, Br126 2.45", "Br125": "H91 1.46"}, "bader_charges_e": {"O90": -1.4, "H91": 0.25, "Mo122": 2.58, "Br125": -0.27}, "gap_eV": {"r²SCAN+rVV10": 3.75, "HSE06-D3(BJ)": 4.66}, "dipole_e_Å": -0.88}, {"state": "the surface without what leaves", "energy_eV": 0.13, "lengths_Å": {"Mo122–O90": 1.89}, "height_of_its_Mo_above_the_undisturbed_layer's_highest_heavy_atom_Å": -2.0, "bonded_neighbours_Å": {"O90": "Si71 1.61, Mo122 1.89", "Mo122": "O123 1.68, O124 1.69, O90 1.89, O111 2.40, Br126 2.44"}, "bader_charges_e": {"O90": -1.38, "Mo122": 2.58}, "gap_eV": {"r²SCAN+rVV10": 3.69, "HSE06-D3(BJ)": 4.93}, "dipole_e_Å": -0.67}], "positions_Å": {"the reaction's top": "Si71 10.21 0.76 14.47; O90 10.98 0.91 15.89; H91 10.51 0.89 17.17; O111 12.05 3.23 16.64; Mo122 12.89 1.03 16.53; O123 13.19 -0.62 16.60; O124 13.61 1.53 15.09; Br125 10.88 0.86 18.70; Br126 14.45 1.80 18.26"}}, {"sort": "an attack at the O that anchors the inhibitor, with a ligand going to the face's Si", "equation": "[C₂H₃O₂]* + MoO₂Br₂ → Br* + [C₂H₃O₂]MoO₂Br", "outcome": "DFT converged a saddle, which in the learned potential leads from the whole precursor to the products. On the way in between the inhibitors, the potential found no hump that lay above both its own top of the reaction and a level 1.1 eV under the gas.", "values": [{"quantity": "energy of the saddle, from the layer and the gas apart", "eV": {"r²SCAN+rVV10": 1.05, "HSE06-D3(BJ)": 0.96, "optB88-vdW": 0.91, "rev-vdW-DF2": 1.06, "ωB97M-V": 1.02}, "agreement": "The slab's 5 methods with dispersion agree on the sign, and span 0.15 eV, or 14% of r²SCAN+rVV10's value."}, {"quantity": "barrier, from the bound precursor to the saddle", "eV": {"r²SCAN+rVV10": 1.89, "HSE06-D3(BJ)": 1.87, "optB88-vdW": 1.76, "rev-vdW-DF2": 1.68, "ωB97M-V": 1.91}, "agreement": "The slab's 5 methods with dispersion span 0.23 eV, or 12% of r²SCAN+rVV10's value."}, {"quantity": "reaction energy with all the products on the surface, from the layer and the gas apart", "eV": {"r²SCAN+rVV10": -0.25, "HSE06-D3(BJ)": -0.39, "optB88-vdW": -0.37, "rev-vdW-DF2": -0.18, "ωB97M-V": -0.28}, "agreement": "The slab's 5 methods with dispersion agree on the sign, and span 0.21 eV, or 84% of r²SCAN+rVV10's value."}, {"quantity": "reaction energy with its last product in the gas, from the layer and the gas apart", "eV": {"r²SCAN+rVV10": 0.47, "HSE06-D3(BJ)": 0.46, "optB88-vdW": 0.52, "rev-vdW-DF2": 0.44, "ωB97M-V": 0.47}, "agreement": "The slab's 5 methods with dispersion agree on the sign, and span 0.08 eV, or 17% of r²SCAN+rVV10's value."}], "states": [{"state": "the reaction's top", "energy_eV": 1.05, "lengths_Å": {"Mo122–O110": 3.4, "Br125–Si79": 2.38, "Mo122–Br125": 2.95, "O110–Si79": 2.13}, "height_of_its_Mo_above_the_undisturbed_layer's_highest_heavy_atom_Å": 0.0, "bonded_neighbours_Å": {"Si79": "O80 1.63, O70 1.64, O68 1.67, O110 2.13, Br125 2.38", "O110": "C109 1.24, Si79 2.13", "Mo122": "O124 1.67, O123 1.68, O111 1.98, Br126 2.42, Br125 2.95", "Br125": "Si79 2.38, Mo122 2.95"}, "bader_charges_e": {"Si79": 3.21, "O110": -1.33, "Mo122": 2.48, "Br125": -0.63}, "gap_eV": {"r²SCAN+rVV10": 3.05, "HSE06-D3(BJ)": 4.2}, "dipole_e_Å": -0.32}, {"state": "the products on the surface", "energy_eV": -0.25, "lengths_Å": {"Mo122–O110": 2.1, "Br125–Si79": 2.21, "Mo122–Br125": 3.49, "O110–Si79": 4.87}, "height_of_its_Mo_above_the_undisturbed_layer's_highest_heavy_atom_Å": -0.8, "bonded_neighbours_Å": {"Si79": "O70 1.61, O80 1.63, O68 1.64, Br125 2.21", "O110": "C109 1.28, Mo122 2.10", "Mo122": "O123 1.68, O124 1.69, O110 2.10, O111 2.17, Br126 2.42, C109 2.53", "Br125": "Si79 2.21"}, "bader_charges_e": {"Si79": 3.23, "O110": -1.17, "Mo122": 2.52, "Br125": -0.71}, "gap_eV": {"r²SCAN+rVV10": 3.35, "HSE06-D3(BJ)": 4.61}, "dipole_e_Å": -0.54}, {"state": "the surface without what leaves", "energy_eV": 0.47, "lengths_Å": {"Br125–Si79": 2.2}, "bonded_neighbours_Å": {"Si79": "O70 1.61, O80 1.63, O68 1.64, Br125 2.20", "Br125": "Si79 2.20"}, "bader_charges_e": {"Si79": 3.23, "Br125": -0.72}, "gap_eV": {"r²SCAN+rVV10": 5.35, "HSE06-D3(BJ)": 6.69}, "dipole_e_Å": -0.17}]}], "not_searched": ["The clean face's reaction O–H* + MoO₂Br₂ → O–MoOBr₂(OH)* wasn't searched here."], "rates": {"celsius": [250, 400, 550], "gas_pressure_Pa": 10, "log10_collisions_with_a_site_per_second": [4.1, 4.1, 4.0], "the_whole_molecule": {"vibrations": "estimated", "entropy_of_adsorption_J_per_mol_K_at_400_C_and_1_bar": -189, "desorption": {"log10_prefactor_per_second_at_400_C": 17.7, "arrhenius_activation_energy_eV_at_400_C": {"r²SCAN+rVV10": 0.84, "rev-vdW-DF2": 0.63, "optB88-vdW": 0.85, "HSE06-D3(BJ)": 0.91, "ωB97M-V": 0.89}, "log10_rate_constant_per_second": {"r²SCAN+rVV10": [9.6, 11.5, 12.6], "rev-vdW-DF2": [11.7, 13.0, "at once"], "optB88-vdW": [9.5, 11.4, 12.5], "HSE06-D3(BJ)": [8.9, 10.9, 12.1], "ωB97M-V": [9.2, 11.1, 12.3], "spread": [2.8, 2.1, null]}}, "log10_share_of_sites_taken_if_it_did_not_react": {"r²SCAN+rVV10": [-5.5, -7.4, -8.5], "rev-vdW-DF2": [-7.5, -9.0, -9.8], "optB88-vdW": [-5.4, -7.3, -8.5], "HSE06-D3(BJ)": [-4.8, -6.8, -8.1], "ωB97M-V": [-5.0, -7.0, -8.2], "spread": [2.7, 2.2, 1.7]}}, "reactions": [{"equation": "O–H* + MoO₂Br₂ → O–MoO₂Br* + HBr", "vibrations": "calculated and from the clean face and estimated", "over_its_transition_state_from_the_bound_molecule": {"log10_prefactor_per_second_at_400_C": 13.2, "arrhenius_activation_energy_eV_at_400_C": {"r²SCAN+rVV10": 0.9, "rev-vdW-DF2": 0.84, "optB88-vdW": 0.83, "HSE06-D3(BJ)": 0.94, "ωB97M-V": 1.02}, "log10_rate_constant_per_second": {"r²SCAN+rVV10": [4.5, 6.4, 7.7], "rev-vdW-DF2": [5.1, 6.9, 8.1], "optB88-vdW": [5.3, 7.0, 8.2], "HSE06-D3(BJ)": [4.2, 6.2, 7.5], "ωB97M-V": [3.4, 5.6, 7.0], "spread": [1.9, 1.4, 1.2]}}, "log10_reverse_rate_constant_per_second": {"r²SCAN+rVV10": [9.2, 9.8, 10.1], "rev-vdW-DF2": [9.0, 9.6, 10.0], "optB88-vdW": [8.9, 9.5, 10.0], "HSE06-D3(BJ)": [8.6, 9.3, 9.8], "ωB97M-V": [8.2, 9.0, 9.5], "spread": [1.0, 0.8, 0.6]}, "desorption_of_its_by_product": {"log10_prefactor_per_second_at_400_C": 14.7, "arrhenius_activation_energy_eV_at_400_C": {"r²SCAN+rVV10": 0.3, "rev-vdW-DF2": 0.24, "optB88-vdW": 0.3, "HSE06-D3(BJ)": 0.29, "ωB97M-V": 0.24}, "log10_rate_constant_per_second": {"r²SCAN+rVV10": [11.8, 12.5, 12.9], "rev-vdW-DF2": [12.4, 12.9, "at once"], "optB88-vdW": [11.8, 12.5, 12.9], "HSE06-D3(BJ)": [11.9, 12.5, 12.9], "ωB97M-V": [12.4, 12.9, 13.2], "spread": [0.6, 0.4, null]}}, "log10_chance_that_a_colliding_molecule_reacts_before_it_leaves": {"r²SCAN+rVV10": [-5.1, -5.0, -4.9], "rev-vdW-DF2": [-6.6, -6.1, -5.8], "optB88-vdW": [-4.2, -4.3, -4.3], "HSE06-D3(BJ)": [-4.7, -4.7, -4.6], "ωB97M-V": [-5.8, -5.5, -5.3], "spread": [2.4, 1.8, 1.5]}, "log10_rate_per_site_per_second_if_it_were_the_only_reaction": {"r²SCAN+rVV10": [-1.0, -0.9, -0.9], "rev-vdW-DF2": [-2.4, -2.1, -1.8], "optB88-vdW": [-0.1, -0.3, -0.3], "HSE06-D3(BJ)": [-0.6, -0.6, -0.6], "ωB97M-V": [-1.7, -1.5, -1.3], "spread": [2.3, 1.8, 1.5]}}, {"equation": "[C₂H₃O₂]* + MoO₂Br₂ → Br* + [C₂H₃O₂]MoO₂Br, where the inhibitor's group is in square brackets", "vibrations": "estimated", "over_its_transition_state_from_the_bound_molecule": {"log10_prefactor_per_second_at_400_C": 13.2, "log10_rate_constant_per_second": {"r²SCAN+rVV10": [-5.5, -1.4, 1.3], "rev-vdW-DF2": [-3.5, 0.2, 2.6], "optB88-vdW": [-4.3, -0.4, 2.1], "HSE06-D3(BJ)": [-5.4, -1.2, 1.4], "ωB97M-V": [-5.7, -1.5, 1.2], "spread": [2.2, 1.7, 1.4]}}, "log10_rate_per_site_per_second_if_it_were_the_only_reaction": {"r²SCAN+rVV10": [-11.0, -8.7, -7.2], "rev-vdW-DF2": [-11.1, -8.8, -7.3], "optB88-vdW": [-9.7, -7.7, -6.4], "HSE06-D3(BJ)": [-10.1, -8.0, -6.7], "ωB97M-V": [-10.7, -8.5, -7.1], "spread": [1.4, 1.1, 0.9]}}]}}, "run_times": ["annealing of the layer with the learned potential PET-MAD and D3(BJ), 2 runs (121 to 126 atoms): 353 to 488 s each on 16 vCPUs (AMD EPYC).", "search for the precursor's poses on the layer with the learned potential PET-MAD and D3(BJ), 2 runs (126 to 131 atoms): 440 to 589 s each on 16 vCPUs (Intel Xeon).", "search for the precursor's reaction in the layer with the learned potential PET-MAD and D3(BJ), 4 runs (126 to 131 atoms): 2,573 to 3,210 s each on 16 vCPUs (AMD EPYC).", "r²SCAN+rVV10 relaxation of a molecule in the DFT code, with the learned potential PET-MAD choosing the steps, 5 runs (2 to 11 atoms): 19 to 108 s each on 8 vCPUs (AMD EPYC, Intel Xeon).", "r²SCAN+rVV10 single point of a molecule in the DFT code, with a search for lower electronic states, 5 runs (2 to 11 atoms): 16 to 106 s each on 8 vCPUs (AMD EPYC, Intel Xeon).", "r²SCAN+rVV10 relaxation, with the learned potential PET-MAD choosing the steps, 24 runs (115 to 131 atoms): 30 to 203 s each on 16 vCPUs (AMD EPYC, Intel Xeon).", "anneals by molecular dynamics, and relaxations with a learned potential, and not DFT, 6 runs (126 to 131 atoms): 90 to 194 s each on one shared H100.", "r²SCAN+rVV10 single point, with a search for lower electronic states, 18 runs (115 to 131 atoms): 47 to 295 s each on 16 vCPUs (AMD EPYC, Intel Xeon).", "r²SCAN+rVV10 search for a saddle in the DFT code, with the learned potential PET-MAD choosing the steps, 7 runs (126 to 131 atoms): 81 to 477 s each on 16 vCPUs (AMD EPYC, Intel Xeon).", "search for a free molecule's chelates with the learned potential PET-MAD and D3(BJ), 2 runs (11 atoms): 59 to 74 s each on 8 vCPUs (AMD EPYC).", "rev-vdW-DF2 single point, with a search for lower electronic states, 4 runs (120 to 126 atoms): 42 to 55 s each on 16 vCPUs (AMD EPYC, Intel Xeon).", "optB88-vdW single point, with a search for lower electronic states, 4 runs (120 to 126 atoms): 38 to 57 s each on 16 vCPUs (AMD EPYC).", "HSE06-D3(BJ) single point, with a search for lower electronic states (126 atoms): 15 s on one H100.", "ωB97M-V single point, with a search for lower electronic states (126 atoms): 27 s on one H100.", "rev-vdW-DF2 single point of a molecule in the DFT code, with a search for lower electronic states, 4 runs (2 to 11 atoms): 26 to 88 s each on 8 vCPUs (AMD EPYC, Intel Xeon).", "optB88-vdW single point of a molecule in the DFT code, with a search for lower electronic states, 4 runs (2 to 11 atoms): 15 to 61 s each on 8 vCPUs (AMD EPYC, Intel Xeon).", "HSE06-D3(BJ) single point of a molecule in the DFT code, with a search for lower electronic states, 2 runs (2 to 5 atoms): 53 to 97 s each on 8 vCPUs (Intel Xeon).", "ωB97M-V single point of a molecule in the DFT code, with a search for lower electronic states, 2 runs (2 to 5 atoms): 38 to 70 s each on 8 vCPUs (AMD EPYC).", "HSE06-D3(BJ) single point of a molecule in the DFT code, with a search for lower electronic states, 2 runs (11 atoms): 31 to 71 s each on 16 vCPUs (Intel Xeon).", "ωB97M-V single point of a molecule in the DFT code, with a search for lower electronic states, 2 runs (11 atoms): 70 to 97 s each on 16 vCPUs (AMD EPYC).", "rev-vdW-DF2 single points on 7 structures in the DFT code, with a search for lower electronic states, 2 runs (126 to 131 atoms): 271 to 302 s each on 16 vCPUs (AMD EPYC).", "optB88-vdW single points on 7 structures in the DFT code, with a search for lower electronic states, 2 runs (126 to 131 atoms): 404 to 537 s each on 16 vCPUs (AMD EPYC, Intel Xeon).", "HSE06-D3(BJ) single points on 7 structures in the DFT code, with a search for lower electronic states, 2 runs (126 to 131 atoms): 1,182 to 3,395 s each on 16 vCPUs (AMD EPYC, Intel Xeon).", "ωB97M-V single points on 7 structures in the DFT code, with a search for lower electronic states, 2 runs (126 to 131 atoms): 16,733 to 17,408 s each on 16 vCPUs (Intel Xeon).", "r²SCAN+rVV10 force constants by finite differences in the DFT code, 6 runs (121 to 131 atoms): 208 to 1,533 s each on 16 vCPUs (AMD EPYC, Intel Xeon).", "r²SCAN+rVV10 force constants by finite differences in the DFT code (5 atoms): 104 s on 8 vCPUs (AMD EPYC).", "HSE06-D3(BJ) single point, with a search for lower electronic states (121 atoms): 15 s on one H200.", "ωB97M-V single point, with a search for lower electronic states (121 atoms): 27 s on one H200.", "HSE06-D3(BJ) single point, with a search for lower electronic states, 2 runs (120 to 121 atoms): 214 to 593 s each on 16 vCPUs (AMD EPYC, Intel Xeon).", "ωB97M-V single point, with a search for lower electronic states, 2 runs (120 to 121 atoms): 406 to 457 s each on 16 vCPUs (AMD EPYC)."]}